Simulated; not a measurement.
{"formula": "PrCuPb", "space_group": "P6_3/mmc", "property": "optical response and colour of a metal", "method": {"name": "r²SCAN", "program": "our DFT code", "known_error": "In our tests on 21 metals, its reflectance near 633 nm missed the measured one by 4 percentage points in the median, but by 19 to 28 in copper, TiN and AuAl₂, and in an earlier test by 38 in VN."}, "notes": ["The spectrum is that of independent particles, without local fields or spin–orbit coupling. The free electrons' damping isn't calculated, but taken as 0.1 eV. The transitions between bands are smeared by 0.1 eV, and their lifetimes, which would smooth peaks and dips, are left out.", "A reflectance is a flat surface's at normal incidence, and the colour is that of its mirror reflection in daylight. They and ε are means over polarisations. The film is free-standing and has that mean ε, and the sunlight is AM1.5G. The sphere is far smaller than the wavelength, and a value for a range is a mean over photon energy. The dip is the lowest clear local minimum from 390 to 750 nm, and its place is only rough.", "The lowest plasmon is taken as the first energy at which ε₁ rises through zero with an ε₂ under 2, or under 5 if that zero is sharp. The strongest peak of energy loss can lie far higher. Over 8 eV ε₁ often grazes zero, so the plasmon can be many eV wide, and another zero could have counted. Its energy hasn't been tested against measurement.", "The remaining notes are on the crystal's structure and ground state.", "A real form can lie above another if it is made at high pressure or temperature. DFT can also misrank two forms, as r²SCAN puts rutile above anatase, and hcp Co above bcc.", "The ground state's values with spin–orbit coupling are our DFT code's without it, plus the changes that VASP finds in r²SCAN, since our DFT code can't add it with our PAW files that hold 4f electrons in the core."], "values": {"unscreened_plasma_energy_of_free_electrons_eV": 2.61, "least_unscreened_plasma_energy_over_polarisations_eV": 1.83, "polarisation_of_plasmon_and_onset": "across c", "lowest_plasmon_eV": 11.8, "interband_onset_eV": null, "reflectance_percent": {"450 nm": 38, "550 nm": 44, "633 nm": 47, "650 nm": 48}, "permittivity_at_633_nm": {"ε1": 0.73, "ε2": 14}, "dip_in_reflectance": {"wavelength_nm": 460, "reflectance_percent": 38}, "interband_ε2": {"0.5 eV": 14, "0.75 eV": 17, "1 eV": 47, "1.25 eV": 29, "1.5 eV": 27, "2 eV": 14, "3 eV": 15, "5 eV": 9.5}, "colour_CIELAB": {"L*": 72, "a*": 2, "b*": 6, "C*": 6}, "sunlight_absorbed_by_an_opaque_piece_percent": 48, "daylight_through_a_10_nm_film_percent": 34, "width_of_hyperbolic_range_eV": 0.0, "absorption_of_a_small_sphere_in_water_um2_per_um3": {"400 to 700 nm": 16, "700 to 1350 nm": 4.9}, "mean_interband_ε2_from_800_to_2500_nm": 28}, "structure": {"cell": {"a": 4.617, "c": 8.095}, "sites": [["Pr", "2a", 0, 0, 0], ["Cu", "2c", "1/3", "2/3", 0.25], ["Pb", "2d", "1/3", "2/3", 0.75]], "relaxed_in": "r²SCAN", "starting_structure": "a calculated one from the Materials Project"}, "ground_state": {"method": "r²SCAN", "program": "our DFT code", "energy_above_hull_meV_per_atom": 46, "magnetic_order_without_4f_moments": "none"}, "notes_on_the_results": {"notes": ["Our DFT code found the electrons' ground state again for the spectrum, with its own PAW datasets, at the structure that an earlier build had relaxed. The spectrum's ε₁ includes, at each photon energy, the part from the empty bands above those that are summed, and from the atoms' cores where their datasets allow that.", "The free electrons' plasma energy is 2.61 eV (2.9 across c and 1.8 along c). The plasmon is given for light polarised across c, where the crystal conducts best. That polarisation's ε₁ first rises through zero at 0.56 eV, but with an ε₂ of 17 that is too damped to count as a plasmon. The lowest zero that is sharp, or has little loss, is the plasmon at 11.80 eV.", "Up to 8 eV, the mean ε₂ of the transitions between bands has local peaks of 46 at 1.0 eV and 16 at 3.2 eV. For light polarised across c, the ε₂ of the transitions between bands is already over 1 at 0.3 eV, the lowest energy that is looked at, so no onset is given. A clear window, in which it stays under 1 just above the plasmon, is looked for only where the plasmon lies under 5 eV.", "At 633 nm, by axis, ε is 1.4 + 14i across c and −0.57 + 13i along c.", "Between 0.5 and 5 eV, a small sphere of it in water absorbs with its most prominent peak at 2.38 eV, where its cross-section for each volume is 18 μm² per μm³ and ε is 1.6 + 9.6i for the polarisation that absorbs most. By 5 eV that cross-section has risen further, to 57. The sphere's plasmon needs ε₁ near −3.5 and a small ε₂.", "From 3.25 eV to 4.17 eV, ε₁ is negative for one polarisation and positive for another, and that is the widest of several such stretches. But to count as hyperbolic it has to be larger in size than ε₂ in both, and no such range is 0.05 eV wide. Within that stretch it comes nearest at 3.65 eV, where ε is 3.3 + 14i across c and −3.2 + 13i along c.", "r²SCAN puts the filled d bands of Cu too high, so any transitions from them begin too low, in a true metal by some tenths of an eV. The 4f electrons of Pr are held in the core, so their absorption is missing.", "ε₁ only grazes zero at the plasmon of 11.80 eV, so a small change in ε₁ would remove that crossing. At energies just above the plasmon it stays under 0.02, and it turns negative again at 11.94 eV. Its widest positive stretch after that is from 12.90 eV to the spectrum's end, at 22.45 eV.", "The remaining notes are on the crystal's structure and ground state.", "The crystal lies 46 meV per atom above another structure of this formula, one from Alexandria in space group F-43m.", "Pr is calculated as trivalent, with its 4f electrons held in the core, so their moment and levels are left out. For the structure and ground state, its PAW file is pslibrary's, regenerated with an added f projector that was set by agreement with VASP."]}, "run_times": {"this_property": ["Our DFT code, r²SCAN single point with independent-particle optics (6 atoms, 600 k-points, 53 empty bands, k·p interpolation between the k-points): 17 s on 16 vCPUs (Intel Xeon)."]}}